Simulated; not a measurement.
{"formula": "ZrO2", "space_group": "Pca2_1", "property": "point defect", "of": {"defect": "Hf on Zr's site"}, "method": {"name": "r²SCAN supercell at one k-point, searched from several starting structures in PBEsol, relaxed in VASP, given its energies by single points in our DFT code, corrected for its size, and set against HSE06's band edges, with VASP's changes of energy in a larger supercell of 192 atoms", "program": "VASP 6.6.1 for the supercells' structures, with our DFT code for their energies, our DFT code for the band edges and the permittivity, and pydefect 0.10.1 for the correction", "known_error": "This sort of defect wasn't checked systematically, but donors' levels deeper than 0.1 eV were 0.4 eV from measured ones on average, and anion vacancies' 0.6 eV; formation energies were 0.5 eV off for Schottky and Frenkel pairs, nearly all in halides, and a like calculation of neutral oxygen vacancies was 0.8 eV off; those tests had no larger supercell. All those tests but the oxygen vacancies' had VASP's energies for the supercells, and not our DFT code's. The cells weren't relaxed again in our DFT code, which would usually change the energies only slightly."}, "notes": ["Charges from +2 to −2 were calculated, in a supercell of 96 atoms whose images lie 10.6 Å apart. There, at one mean-value k-point, away from Γ, VASP relaxed 41 defect structures with PBEsol, and then, with r²SCAN, the best at each charge that the defect held. A relaxation stops, often at its first step in the second functional, once it is predicted to gain under 4 meV more in the first or 8 meV in the second, and that gain is counted. One that runs out of steps may have up to 50 meV left. The size correction (after Kumagai and Oba) uses a static permittivity of 22 to 28 by axis.", "Where Hf has a partly filled d or f shell, its levels are less sure, since r²SCAN misplaces such a shell.", "O₂ is taken as no richer than at 1000 K and 1 bar, and all else is at 0 K.", "The remaining notes are on the crystal's structure and ground state.", "The gap in r²SCAN is typically 20 to 30% too narrow, by our tests."], "caution": "Some of these results are doubtful; see the notes after them.", "values": {"host_band_gap_eV": 5.5, "stable_charges": [0], "further_charges_may_be_stable": true, "transition_levels": [], "formation_energy_with_fermi_level_at_valence_band_top_eV": {"0": 0.07}, "formation_energy_with_fermi_level_in_mid_gap_eV": 0.07, "growth_for_these_energies": {"favours_the_defect": "most", "chemical_potentials_from_elements_at_0_K_eV": {"Hf": -0.68, "Zr": -0.45}, "in_equilibrium_with": ["solid HfO₂ from the Materials Project"]}}, "structure": {"cell": {"a": 5.287, "b": 5.073, "c": 5.098}, "sites": [["Zr", "4a", 0.0306, 0.2336, 0], ["O", "4a", 0.1342, 0.4323, 0.3582], ["O", "4a", 0.2294, 0.9637, 0.7512]], "relaxed_in": "r²SCAN", "starting_structure": "a calculated one from the Materials Project"}, "ground_state": {"method": "r²SCAN", "program": "our DFT code", "energy_above_hull_meV_per_atom": 17, "magnetic_order": "none"}, "notes_on_the_results": {"notes": ["Aligned by the mean electrostatic potential, HSE06's valence-band top lies 0.73 eV below r²SCAN's, and its conduction-band bottom 0.38 eV above r²SCAN's, whose gap is 4.39 eV with the supercell's settings. Unless it is said below, a deep level stays put while those edges move, so its depth changes by that edge's shift.", "The formation energies and levels are from single points in our DFT code with r²SCAN, at the same k-point, on the structures that VASP relaxed: the perfect cell's and the defect's at charges of +2 and 0, and also as the trapped hole distorts it. The elements' energies are our DFT code's too, as the chemical potentials are. The structures, the spins, the orbitals that decide which states count, the changes in the larger supercell and the relaxation that follows a capture are VASP's. So are r²SCAN's own gap and band edges above.", "With r²SCAN, VASP also relaxed the states that are stable or nearly so in a larger supercell, of 192 atoms whose images lie 14.4 Å apart, and corrected them likewise. That changed their energies by +0.01 eV at +2, +0.01 eV at +1 with the hole trapped and 0.00 eV at 0. The results include those changes, while the structures, the relaxation that follows a capture and any other state's energy are the first cell's. Counting from the valence-band top, the first cell alone gave (+2/0) at 0.61 eV. Not all of that is settled.", "At a charge of 0, it has 7 O at 2.03 to 2.25 Å, where Zr had 7 O at 2.04 to 2.27 Å. At a charge of +2, it has 7 O at 2.00 to 2.27 Å, where Zr had 7 O at 2.04 to 2.27 Å, and lies 0.3 Å off the site, and one O atom has moved 0.9 Å off its site.", "The following capture's numbers are only for information, and aren't settled, since the energy of one of its two charges isn't. At a charge of +1 the defect can capture an electron from the conduction-band bottom, which frees 4.93 eV. The atoms then move, by 2.6 amu^½ Å in mass-weighted distance, and give 1.03 eV to phonons, so the emission peaks at 3.90 eV. Of that relaxation, 0.29 eV is the correction for the cell's size, mostly for the ions' polarisation beyond it. The motion and its forces are only those within the cell. By the forces that set off that motion, the phonons' mean energy is 52 meV, and so the Huang–Rhys factor is 20. That makes the band 0.54 eV wide at half its height in the cold, and 0.62 eV at 300 K. The two states' parabolas cross 3.7 eV up, which is the classical barrier to capture without light. Any error in HSE06's gap passes into these energies. This capture is at the level (+1/0), 0.57 eV above the valence-band top and 4.93 eV below the conduction-band bottom. That isn't among the levels above, since the state at a charge of +1 misses being stable by 0.04 eV where it comes nearest. In that state the hole traps itself. 67% of its orbital is on one O, with 16% in all on two more O nearby. The first O's bond to Hf, of 2.03 Å, lengthens by 0.09 Å, and its 2 bonds to Zr, of 2.16 Å, lengthen by 0.13 Å.", "The last two holes at a charge of +2 were also put into the perfect crystal, in the first supercell, with their distortion, and relaxed as the defect was. That test has VASP's energies. Their level there is 0.55 eV above the valence-band top. The defect's own level can't be set directly against that, since its size correction puts the whole charge at the guest. With the guest and the pair corrected as two point charges instead, the defect binds each hole 0.02 eV more deeply than the perfect crystal does. The crystal may also hold a deeper pair of another kind, which wasn't sought.", "At a charge of +2 the last two holes are bound hardly more deeply, if at all, than a pair that the perfect crystal holds by itself. So they may well be the host's, and that charge isn't counted. Whether a charge more positive than 0 is stable isn't known, since that turns on an energy that this method can't give.", "These numbers aren't settled, and are only for information. With the Fermi level at the valence-band top, the formation energy came out at −1.14 eV at a charge of +2 and −0.50 eV at +1. Counted from the valence-band top, the runs put the level (+2/0) at 0.61 eV.", "An electron that might trap itself beside it wasn't sought. This Hf has no valence electron left to give once the defect's charge is 0, so at +2 the further holes are on the host's atoms, some of which may have formed a new bond. Only the nearest neighbours are listed, so longer bonds may be left out. HSE06 often makes so wide a gap too narrow, by a few tenths of an eV or, in the widest, by over 2 eV, so levels may lie further from one edge or both than is given, and one just inside the true gap may be missed. The edges' error also passes into the formation energies of charged states, and of those with a shallow or localised carrier.", "The remaining notes are on the crystal's structure and ground state.", "The crystal lies 17 meV per atom above another structure of this formula, a measured one (COD 2300296) in space group P2_1/c."]}, "run_times": {"this_property": ["Our DFT code, r²SCAN single point, 5 runs: from 4 s (12 atoms, 72 k-points) to 37 s (96 atoms, 1 k-point) on 4 vCPUs, summing to 2.0 min.", "Our DFT code, HSE06 single point with band energies (12 atoms, 36 k-points, bands at 8 k-points): 55 s on 16 vCPUs (Intel Xeon).", "Our DFT code, r²SCAN single point with band energies, 2 runs (12 atoms, 128 k-points): 6 s (bands at 4 k-points) and 25 s (bands at 18 k-points) on 4 vCPUs.", "Our DFT code, r²SCAN DFPT Γ-point phonons, permittivity and Born charges with their ground state (12 atoms, 72 k-points, further k-points of its own for the field's response): 13 s on 16 vCPUs (AMD EPYC).", "pydefect, finite-size charge corrections, 52 runs: 2 to 7 s each on 4 vCPUs, summing to 2.2 min.", "Its runs, timed or not, include those on the perfect crystal, and any on an element, but not those behind its hull of competing phases."]}}